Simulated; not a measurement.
{"formula": "Hf2CoRhBi2", "space_group": "Pm", "property": "spin–orbit splittings at the band edges", "method": {"name": "r²SCAN with spin–orbit coupling", "program": "dft", "known_error": "In our tests on 11 semiconductors with no atom heavier than tellurium, r²SCAN's split-off energies were typically 5% under the measured ones (in Carrier and Wei, arXiv:cond-mat/0403409), while its gaps are usually too narrow, and its spin splittings have had only one test against measurement (Sakano et al., arXiv:1205.3005)."}, "notes": ["The bands, and so the gap, were made self-consistent with spin–orbit coupling, with no atom moved.", "Coordinates of k are in the reciprocal axes of the conventional cell.", "The remaining notes are on the crystal's structure and ground state.", "r²SCAN puts the magnetic metals Cr, Fe and Co too low in energy beside many of their compounds, so one that has been made can seem unstable, most of all where that element is among its competing phases."], "caution": "The crystal's structure or ground state is in some doubt; see the notes after the results.", "values": {"r²SCAN_gap_without_the_coupling_eV": 0.81, "r²SCAN_gap_with_the_coupling_eV": 0.77, "valence_top_at": "Γ", "conduction_bottom_at": "near k = (0.5, 0.48, −0.5)", "valence_spin_splitting_meV": 0, "valence_spin_splitting_coefficient_α_eV_Å": 0.11, "conduction_spin_splitting_meV": 9, "conduction_spin_splitting_coefficient_α_eV_Å": 0.14}, "structure": {"cell": {"a": 7.685, "b": 4.428, "c": 14.708, "beta": 99.89}, "sites": [["Hf", "1a", 0, 0, 0], ["Hf", "1a", 0.2451, 0, 0.7515], ["Hf", "1a", 0.4939, 0, 0.502], ["Hf", "1a", 0.7467, 0, 0.2444], ["Hf", "1b", 0.0018, 0.5, 0.5026], ["Hf", "1b", 0.2457, 0.5, 0.2448], ["Hf", "1b", 0.4994, 0.5, 0.0019], ["Hf", "1b", 0.7544, 0.5, 0.7537], ["Co", "1a", 0.1856, 0, 0.5647], ["Co", "1a", 0.6864, 0, 0.0623], ["Co", "1a", 0.9392, 0, 0.815], ["Co", "1b", 0.186, 0.5, 0.0614], ["Rh", "1a", 0.4325, 0, 0.3091], ["Rh", "1b", 0.4361, 0.5, 0.8144], ["Rh", "1b", 0.686, 0.5, 0.5655], ["Rh", "1b", 0.9357, 0.5, 0.3093], ["Bi", "1a", 0.1235, 0, 0.3798], ["Bi", "1a", 0.3711, 0, 0.1188], ["Bi", "1a", 0.6333, 0, 0.8787], ["Bi", "1a", 0.882, 0, 0.6299], ["Bi", "1b", 0.1183, 0.5, 0.8779], ["Bi", "1b", 0.3651, 0.5, 0.6247], ["Bi", "1b", 0.6234, 0.5, 0.3753], ["Bi", "1b", 0.8723, 0.5, 0.1187]], "relaxed_in": "r²SCAN", "starting_structure": "a calculated one from the Open Quantum Materials Database"}, "ground_state": {"method": "r²SCAN", "program": "dft", "energy_above_hull_meV_per_atom": 10, "magnetic_order": "none"}, "notes_on_the_results": {"notes": ["Without the coupling, neither edge is a threefold level that lies clear of the other bands, so no split-off energy is given.", "Spins at the valence edge: the band's two branches lie within 1 meV of each other. Near Γ they part by 2αk, with a linear coefficient α of 0.11 eV Å along [0 1 0], 0.09 roughly along [3 0 2], and next to nothing at right angles to both. The spins keep mostly to one axis, along [1 0 3]. Their component along it makes up 98% of their squared length, with each direction of k weighted by its splitting squared. But the spin–orbit field that splits the branches keeps less to one axis than the spins do, since they follow it more fully along some axes than along others. The field's share, which is the largest α² over the sum of α² along α's three principal axes, is 62%, and counts as the overall share. Rashba's pattern makes up 38% of the spins' squared length, with the same weights.", "Spins at the conduction edge: the band's two branches lie 8.5 meV apart. The edge lies 0.030 Å⁻¹ from the zone-boundary point k = (0.5, 0.5, −0.5), where time reversal makes them meet, and 2.2 meV lower than the band there. Near that point they part by 2αk, with a linear coefficient α of 0.14 eV Å roughly across [3 0 1] and next to nothing along it. The spins turn the opposite way to k as k goes round the point, in Dresselhaus's pattern. Their component along any one axis makes up at most 52% of their squared length, with each direction of k weighted by its splitting squared. Rashba's pattern makes up 0% of the spins' squared length, with the same weights.", "The remaining notes are on the crystal's structure and ground state.", "The ground state's band edges weren't searched for again with spin–orbit coupling, so its gap with that may be too wide.", "Spin–orbit coupling narrows the gap in r²SCAN little, if at all. In our tests on such compounds of Pb, Bi or Po, that gap was typically 20 to 30% narrower than HSE06's, which may itself be too wide."]}, "run_times": {"this_property": ["r²SCAN+SOC single point with band energies (24 atoms, 36 k-points, with a search for the band edges over many further k-points): 8.8 min on 16 vCPUs (Intel Xeon)."]}}